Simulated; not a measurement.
{"formula": "BaSr2O3", "space_group": "P-3m1", "property": "band gap's change with temperature", "method": {"name": "the non-adiabatic theory of Allen, Heine and Cardona, with r²SCAN's electrons and harmonic phonons from displaced atoms in a supercell, and a learned potential's thermal expansion", "program": "VASP 6.6.1, with our DFT code for the Born charges, the electronic permittivity and the expansion's effect on the gap; UPET 0.3.1 for the learned potentials; phonopy 4.13.0 to test the phonons; and our own scripts for the force constants, the longest polar waves, Fröhlich's estimate and the expansion", "known_error": "In our tests on tetrahedral group IV, III–V and II–VI semiconductors, 12 slopes near 300 K were typically 12% off measurement, mostly too gentle, and 15 zero-point shifts 40% off (most against the values in Miglio et al., arXiv:2011.12765), mostly too large in size, but other crystals may err far more: in LiH the method missed nearly all of the gap's measured fall from 0 to 300 K."}, "notes": ["Each shift, and each change of the cell, is from the static crystal, whose atoms are at rest. A band edge's shift is positive upward in energy. The edges' wave vectors are the ground state's, and a real or warm crystal may order its valleys otherwise. Excitons, spin–orbit coupling and the phonons' anharmonicity are left out.", "The thermal expansion is by the quasi-harmonic approximation to first order, in the learned potential PET-OMAD, on a structure that the potential relaxed and DFT didn't. Its strains are put on the cell that is given, and DFT gives their effect on the gap.", "Such potentials' expansions are typically 10 to 20% off measurement, and sometimes far more, and they often err on which axis expands more.", "The phonons were calculated in one supercell, of 54 atoms and with one wave vector for its electrons, and interpolated to a mesh of 28×28×12, with a correction for longer polar waves.", "A broadening of the levels by 20 meV leaves the polar phonons' part of the slope unsure by about 20%, and usually too steep.", "Fröhlich's binding, αħω, is what the field of the polar phonons alone would give a carrier at its band edge, and is only for comparison. Its mass is the square of the mean of √m over directions and over the edge's bands, a polar phonon's energy from the edge.", "The gap at 300 K is the ground state's gap plus the shift, so it has that gap's error.", "The remaining notes are on the crystal's structure and ground state.", "The gap in r²SCAN is typically 20 to 30% too narrow, by our tests."], "caution": "Some of these results are doubtful; see the notes after them.", "structure": {"cell": {"a": 3.731, "c": 9.195}, "sites": [["Ba", "1a", 0, 0, 0], ["Sr", "2d", "1/3", "2/3", 0.3404], ["O", "1b", 0, 0, 0.5], ["O", "2d", "1/3", "2/3", 0.8189]], "relaxed_in": "r²SCAN", "starting_structure": "a calculated one from the Open Quantum Materials Database"}, "values": {"slope_at_300_K_meV_per_K": -0.39, "zero_point_shift_meV": -357, "shift_at_300_K_meV": -399, "change_from_0_to_300_K_meV": -42, "band_gap_at_300_K_in_r²SCAN_eV": 2.78, "by_vibrations_at_a_fixed_lattice": {"slope_at_300_K_meV_per_K": -0.46, "zero_point_shift_meV": -370, "shift_at_300_K_meV": -427}, "by_thermal_expansion": {"slope_at_300_K_meV_per_K": 0.07, "zero_point_shift_meV": 13, "shift_at_300_K_meV": 28}, "valence_edge_at_a_fixed_lattice": {"at": "M", "slope_at_300_K_meV_per_K": 0.42, "zero_point_shift_meV": 241, "shift_at_300_K_meV": 306}, "conduction_edge_at_a_fixed_lattice": {"at": "M", "slope_at_300_K_meV_per_K": -0.05, "zero_point_shift_meV": -129, "shift_at_300_K_meV": -122}, "frohlich_coupling": {"hole": 5.0, "electron": 2.8}, "frohlich_binding_meV": {"hole": 272, "electron": 153}, "frohlich_mass_m_e": {"hole": 1.9, "electron": 0.59}, "mean_electronic_permittivity": 3.7, "mean_static_permittivity": 24.6, "mean_polar_phonon_meV": 54, "mean_phonon_meV": 25, "rms_displacement_along_one_axis_pm": {"O": {"0 K": 6.5, "300 K": 9.8}, "Sr": {"0 K": 4.0, "300 K": 8.3}, "Ba": {"0 K": 3.8, "300 K": 9.0}}, "volume_change_in_a_learned_potential_percent": {"0 K": 0.49, "300 K": 1.27}, "axes_change_at_300_K_in_a_learned_potential_percent": {"a": 0.76, "c": -0.25}}, "ground_state": {"method": "r²SCAN", "program": "our DFT code", "energy_above_hull_meV_per_atom": 20, "band_gap_eV": 3.18, "magnetic_order": "none"}, "notes_on_the_results": {"notes": ["A second learned potential, PET-MAD, gives its own expansion, likewise of a structure that it relaxed, which moves the gap by +9 meV at 0 K and +20 meV at 300 K, with a slope of +0.052 meV/K.", "Halving that mesh moves the shifts at 0 and 300 K by 10 and 14 meV, and the slope by 0.04 meV/K.", "Another valley lies close to the valence edge, and may shift differently.", "In VASP's runs for the vibrations, the gap between the wave vectors of the ground state's edges is 3.18 eV before any shift."]}, "run_times": {"this_property": ["Our DFT code, r²SCAN single point, 8 runs (6 atoms): from 5 s (72 k-points) to 10 s (400 k-points) on 4 vCPUs (AMD EPYC), summing to 68 s.", "Our DFT code, r²SCAN DFPT permittivity and Born charges with their ground state (6 atoms, 72 k-points, further k-points of its own for the field's response): 12 s on 4 vCPUs (Intel Xeon 6975P-C).", "The learned potential PET-OMAD, relaxation, and quasi-harmonic phonons in supercells (6-atom unit cell): 68 s on 4 vCPUs (AMD EPYC).", "Our DFT code, r²SCAN single point with band energies, 7 runs (6 atoms, 72 k-points, bands at 51 k-points): 6 to 9 s each on 4 vCPUs (AMD EPYC), summing to 54 s.", "The learned potential PET-MAD, relaxation, and quasi-harmonic phonons in supercells (6-atom unit cell): 78 s on 4 vCPUs (AMD EPYC).", "Our DFT code, r²SCAN single point with band energies, 2 runs (6 atoms, 72 k-points, bands at 4 k-points): 3 to 7 s each on 4 vCPUs."]}}